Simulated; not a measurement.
{"formula": "Sr3Ge2B6O16", "space_group": "P-1", "property": "point defect", "of": {"defect": "Ge on B's site", "site": ["B", "2i", 0.2707, 0.7422, 0.3042]}, "method": {"name": "DD-RSH-CAM supercell at one k-point, with the atoms held where r²SCAN left them after a search in PBEsol, and corrected for its size", "program": "VASP 6.6.1, with our DFT code for the band gap and the permittivities, and pydefect 0.10.1 for the correction"}, "notes": ["Only the nearest neighbours are listed, so longer bonds may be left out.", "In our tests on nine oxides of Zn, Cd or main-group metals, DD-RSH-CAM's gap was always wider than the measured one, by 0.7 eV on average. So this gap may be too wide, and levels may lie nearer one edge or both than is given.", "The remaining notes are on the crystal's structure and ground state.", "The gap in r²SCAN is typically 20 to 30% too narrow, by our tests."], "caution": "Some of these results are doubtful; see the notes after them.", "values": {"host_band_gap_eV": 8.95, "stable_charges": [1, -1], "transition_levels": [{"charges": "+1/-1", "above_valence_band_eV": 5.84, "below_conduction_band_eV": 3.11}]}, "structure": {"cell": {"a": 5.005, "b": 7.343, "c": 8.483, "alpha": 76.49, "beta": 77.2, "gamma": 89.74}, "sites": [["Sr", "1a", 0, 0, 0], ["Sr", "2i", 0.0967, 0.593, 0.7575], ["Ge", "2i", 0.2991, 0.1856, 0.553], ["B", "2i", 0.2707, 0.7422, 0.3042], ["B", "2i", 0.46, 0.3117, 0.9606], ["B", "2i", 0.4611, 0.0903, 0.2409], ["O", "2i", 0.0293, 0.3074, 0.6406], ["O", "2i", 0.1869, 0.3216, 0.9883], ["O", "2i", 0.266, 0.1827, 0.3535], ["O", "2i", 0.2935, 0.9639, 0.6885], ["O", "2i", 0.3312, 0.9347, 0.2043], ["O", "2i", 0.3748, 0.6112, 0.1974], ["O", "2i", 0.3871, 0.704, 0.454], ["O", "2i", 0.409, 0.7719, 0.9147]], "relaxed_in": "r²SCAN", "starting_structure": "a measured one from the Crystallography Open Database"}, "ground_state": {"method": "r²SCAN", "program": "our DFT code", "energy_above_hull_meV_per_atom": 0, "magnetic_order": "none"}, "notes_on_the_results": {"notes": ["Charges from +1 to −1 were calculated, in a supercell of 108 atoms whose images lie 10.2 Å apart. There, at one mean-value k-point, away from Γ, VASP relaxed 14 defect structures with PBEsol, and then, with r²SCAN, the best at each charge that the defect held. A relaxation stops, often at its first step in the second functional, once it is predicted to gain under 4 meV more in the first or 8 meV in the second, and that gain is counted. One that runs out of steps may have up to 50 meV left. The size correction (after Kumagai and Oba) uses a static permittivity of 7.4 to 9.2 by axis. Of three sites it is on the one that is lowest at a charge of +1, by 0.21 and 0.65 eV in PBEsol. Its other charges were started only there, and on another site its levels may differ.", "VASP then ran DD-RSH-CAM on three of the defect's structures and on the perfect cell, with the atoms held. Those are the states that were stable in r²SCAN or might become so, and the hybrid hasn't tested any other charge. The valence-band top is the perfect cell's highest level, moved by r²SCAN's step from its k-point to the true top, and the gap of 9.0 eV is DD-RSH-CAM's by our DFT code. DD-RSH-CAM's share of exact exchange falls from 100% at short range to 34% at long range, which is the inverse of the crystal's electronic permittivity, and is half way between at 0.3 Å.", "As the Fermi level rises through the gap, the defect's charge goes from +1 to −1. (+1/−1) lies 5.84 eV above the valence-band top and 3.11 eV below the conduction-band bottom. It takes more than one electron at once (negative U), and there the charge 0 lies 0.79 eV higher.", "Counting from the valence-band top, the study from r²SCAN's energies, in HSE06's gap of 6.6 eV, has (+1/−1) at 4.09 eV. That puts (+1/−1) 2.51 eV below HSE06's conduction-band bottom.", "At a charge of +1, it has 4 O at 1.75 Å, where B had 4 O at 1.46 to 1.49 Å. At a charge of −1, it has 3 O at 1.85 to 1.89 Å, where B had 4 O at 1.46 to 1.49 Å (of which 1 O is now 2.89 Å away), and lies 0.5 Å off the site, and one O atom has moved 1.8 Å away from the defect's site.", "At a charge of −1, DD-RSH-CAM leaves a force of 1.2 eV/Å, net of any in the perfect cell, on an atom, so that state might gain up to some tenths of an eV by relaxing."], "on_the_method": {"known_error": "This sort of defect wasn't checked systematically, but donors' levels deeper than 0.1 eV were 0.4 eV from measured ones on average, and anion vacancies' 0.2 eV."}}, "run_times": {"this_property": ["Our DFT code, r²SCAN DFPT permittivity and Born charges with their ground state (27 atoms, 36 k-points, further k-points of its own for the field's response): 20 s on 16 vCPUs (AMD EPYC).", "Our DFT code, RPA@r²SCAN dielectric matrix at one q-point with its ground state (27 atoms, 2 k-points, 1,232 empty bands, 150 eV screening cutoff): 34 s on 16 vCPUs (Intel Xeon).", "Our DFT code, DD-RSH-CAM single point (27 atoms, 24 k-points): 83 s on 16 vCPUs (Intel Xeon).", "Our DFT code, DD-RSH-CAM's screened stand-in single point with band energies (27 atoms, 24 k-points, bands at 1 k-point): 1.8 min on 16 vCPUs (Intel Xeon).", "Our DFT code, r²SCAN single point (27 atoms, 36 k-points): 20 s on 4 vCPUs (Intel Xeon).", "Our DFT code, HSE06 single point with band energies (27 atoms, 24 k-points, bands at 1 k-point): 2.9 min on 16 vCPUs (Intel Xeon).", "Our DFT code, r²SCAN single point with band energies (27 atoms, 72 k-points, bands at 4 k-points): 16 s on 16 vCPUs (Intel Xeon).", "Our DFT code, r²SCAN DFPT Γ-point phonons, permittivity and Born charges with their ground state (27 atoms, 36 k-points, further k-points of its own for the field's response): 73 s on 16 vCPUs (AMD EPYC).", "pydefect, finite-size charge corrections, 16 runs: 2 to 4 s each on 4 vCPUs, summing to 38 s.", "Its runs, timed or not, include those on the perfect crystal, and the semilocal search for the defect's structures."]}}